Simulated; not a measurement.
{"formula": "Nb4AuGeC2", "space_group": "P-6m2", "property": "Bader charges", "method": {"name": "r²SCAN, with Bader's analysis of the density", "program": "our DFT code", "known_error": "In our tests on over 100 crystals, our DFT code's and VASP's mean charges of an element differed by 0.01 e in the median, and by about 0.3 e at most, in perchlorates, where our DFT code's match a calculation with all the electrons."}, "notes": ["Sites are numbered by element in the order of the structure's list, and are given only where an element's atoms differ by 0.05 e or more.", "A Bader charge is not an oxidation state: in a salt it's usually smaller, and in an alloy it also counts how the atoms share the space.", "Our own script averages the atoms' charges, and gives any maximum of the density on a bond between two like atoms of a non-metal or metalloid to those atoms.", "Electrons between the atoms, as in an electride, count as an atom's unless the density has a maximum there.", "The values leave out spin–orbit coupling."], "structure": {"cell": {"a": 3.222, "c": 13.09}, "sites": [["Nb", "2g", 0, 0, 0.3473], ["Nb", "2h", "1/3", "2/3", 0.1698], ["Au", "1a", 0, 0, 0], ["Ge", "1d", "1/3", "2/3", 0.5], ["C", "2i", "2/3", "1/3", 0.2563]], "relaxed_in": "r²SCAN", "starting_structure": "a calculated one from the Open Quantum Materials Database"}, "values": {"mean_charges_e": {"Nb": 1.44, "Au": -1.09, "Ge": -0.89, "C": -1.89}, "charges_of_unlike_sites_e": {"Nb1": 1.36, "Nb2": 1.53}, "mean_basin_volumes_Å3": {"Nb": 13.0, "Au": 23.3, "Ge": 19.8, "C": 11.4}}, "ground_state": {"method": "r²SCAN", "program": "our DFT code", "energy_above_hull_meV_per_atom": 55, "magnetic_order": "none"}, "run_times": {"this_property": ["Our DFT code, r²SCAN single point with Bader charges (8 atoms, 900 k-points): 33 s on 4 vCPUs (AMD EPYC)."]}}